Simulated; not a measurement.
{"formula": "CaBi2O6", "space_group": "P-31m", "property": "relaxed structure and formation energy", "method": {"name": "r²SCAN", "program": "dft", "known_error": "On oxides and halides in our tests, it missed measured formation enthalpies by 0.07 eV per atom and volumes by 1% on average. Its competing phases and elements may have used one too. Put on one zero, their energies agreed within 0.13 meV per atom in nine of ten, but about one magnetic run in fifty ended in another state."}, "notes": ["A learned potential took the relaxation's first steps, and DFT finished it. No distortion of lower symmetry was looked for, except any that an order of spins or orbitals brings, so the crystal may be unstable against one.", "The values with spin–orbit coupling rest on a further run, with no atom moved. All the others leave it out. In our tests on four compounds of Pb, formation energies lay 0.12 eV per atom below measured enthalpies on average without the coupling, and 0.03 below with it.", "The hull is built from a list of measured and predicted phases of these elements, in the same method. Most of those were relaxed by a learned potential and then loosely by DFT, which in a few left the potential's cell as it was.", "Without spin–orbit coupling, which lowers free atoms of Tl, Pb, Bi and Po, the cohesive energy is too high.", "The formation energy is relative to fcc Ca, rhombohedral Bi and O₂ molecules.", "The gap in r²SCAN is typically 20 to 30% too narrow, by our tests."], "values": {"formation_energy_eV_per_atom": -1.477, "energy_above_hull_meV_per_atom": 28, "cohesive_energy_eV_per_atom": 4.11, "band_gap_eV": 1.61, "gap_is_direct": false, "least_direct_gap_eV": 1.85, "density_g_per_cm3": 6.94, "volume_Å3_per_atom": 14.73, "magnetic_order": "none", "formation_energy_with_spin_orbit_eV_per_atom": -1.375, "band_gap_with_spin_orbit_eV": 1.65, "least_direct_gap_with_spin_orbit_eV": 1.88, "dimensions_of_bonding": 3, "is_polar": false, "nearest_neighbours_Å": {"Bi–O": 2.11, "Ca–O": 2.41}, "neighbours": {"Ca": "6 O at 2.41 Å [CaO₆ octahedron]", "Bi": "6 O at 2.11 Å [BiO₆ octahedron, angles 82 to 93°]", "O": "2 Bi at 2.11 Å (98° apart) and 1 Ca at 2.41 Å"}, "shortest_distances_of_other_pairs_Å": {"Bi–Bi": 3.19}, "lowest_mixture_of_other_formulas": [{"formula": "Ca2Bi2O7", "space_group": "Imma", "share_of_atoms": 0.611, "formation_energy_eV_per_atom": -1.86, "structure_is_by_analogy": true}, {"formula": "BiO2", "space_group": "C2/c", "share_of_atoms": 0.333, "formation_energy_eV_per_atom": -1.1, "structure_is_from": "the Materials Project"}, {"formula": "O2", "space_group": "C2/m", "share_of_atoms": 0.056, "formation_energy_eV_per_atom": -0.028, "structure_is_from": "the Materials Project"}], "energy_above_that_mixture_meV_per_atom": 28}, "structure": {"cell": {"a": 5.534, "c": 5}, "sites": [["Ca", "1a", 0, 0, 0], ["Bi", "2d", "1/3", "2/3", 0.5], ["O", "6k", 0.36, 0, 0.2713]], "relaxed_in": "r²SCAN", "before_relaxation": {"source": "a calculated one from the Open Quantum Materials Database", "space_group": "P-31m", "cell": {"a": 5.564, "c": 4.948}, "sites": [["Ca", "1a", 0, 0, 0], ["Bi", "2d", "1/3", "2/3", 0.5], ["O", "6k", 0.3579, 0, 0.2663]]}}, "notes_on_the_results": {"notes": ["Through its 6 O, Ca shares corners with 12 Bi. Through its 6 O, Bi shares edges with 3 Bi, and corners with 6 Ca.", "Learned potentials relaxed some other structures of this formula and put them higher, and DFT didn't calculate them, so one may still be lower. The nearest are in space groups P4_2/mnm and Pmn2_1, and are estimated to lie about 35 and 120 meV per atom higher.", "The relaxed crystal is itself among the listed phases, one built by analogy with a form of SrBi₂O₆.", "No moments survive from a start with parallel spins.", "The band gap is indirect, from a point near k = (0.34, 0.32, 0.26) to Γ. The least direct gap lies at Γ. Here k is in the reciprocal axes of the conventional cell."]}, "run_times": {"relaxation_and_ground_state": ["The learned potential PET-MAD, first guess at the structure, which DFT may not use (9 atoms): 12 s on 4 vCPUs (Intel Xeon).", "r²SCAN single point, 3 runs (9 atoms): from 4 s (4×4×4 k-mesh) to 7 s (324 k-points) on 4 vCPUs, summing to 16 s.", "r²SCAN relaxation (9 atoms, 80 k-points, 6 steps): 11 s on 4 vCPUs (AMD EPYC 7R43).", "r²SCAN single point with band energies, 3 runs (9 atoms, 80 k-points): from 4 s (bands at 15 k-points) to 14 s (bands at 82 k-points) on 4 vCPUs, summing to 25 s.", "r²SCAN+SOC single point with band energies (9 atoms, 4×4×4 k-mesh, bands at 11 k-points): 9 s on 4 vCPUs (AMD EPYC).", "Together these used 4.9 vCPU-minutes."]}}